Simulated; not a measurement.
{"property": "charge levels of a point defect", "host": "zinc-blende InP", "formula": "InP", "space_group": "F-43m", "defect": "P on a site of In", "symbol": "P_In", "method": "The defects' values and the gaps are calculated by DFT, and not measured. The main ones are the hybrid HSE06's, with r²SCAN's beside them where those were obtained. The program is the DFT code, a plane-wave PAW code, at 420 eV, with one mean-value k-point in each supercell. In every functional the cell is held at r²SCAN's lattice, and the host's sites and the distances between them are r²SCAN's. At each charge r²SCAN relaxed many starts in the small cell (sites, bonds made or broken, spins and random moves), and the best of those in the main cell. HSE06 then relaxed the best few at the charges that might be stable, with further starts where a carrier might settle on one atom. In the main cell the lowest states' energies add r²SCAN's change from that k-point to a 2×2×2 mesh. Charged cells have Kumagai and Oba's correction (Phys. Rev. B 89, 195205), by our own code, with the static permittivity. Band edges are the perfect crystal's in the same functional, a hybrid's from a coarse mesh plus r²SCAN's change to a fine one, and they aren't shifted to the measured gap. As a check of the size, r²SCAN's lowest structures were relaxed again in the large cell. There is no spin–orbit coupling, dispersion term or vibrational energy. Each run's spin is collinear and fixed. Open shells with no net spin were tried only on dangling bonds in a covalent crystal, or where some moments had turned over by themselves. Holes on separate anions were mostly tried only with parallel spins, so their net spin is undecided.", "known_error": "Against 60 measured levels of pairs, most of them in Si and none a deep one in an oxide, this method's HSE06 missed by 0.09 eV on average and by at most 0.42, so close levels or spins may be in the wrong order, and 14 of the 60 came out metastable or at or beyond a band's edge. Against 18 measured binding energies HSE06 missed by 0.21 eV on average and by at most 0.74, nearly always binding too strongly. Other functionals' values weren't checked against measurements. Levels in wide-gap oxides and nitrides are probably less sure, since they move with the share of exact exchange. The large cell moved about 95% of r²SCAN's levels and bindings by 0.09 eV or less, though it tends to move a layered host's further. Searching 61 defects again, with three times the random moves, found a lower state in HSE06 for 5 of them, by 0.2 to 0.5 eV, and at 7 of 183 stable charges.", "definitions": "Each charge has the lowest sites, shape and spin that were found for it, so a level may join states on unlike sites. Levels are thermodynamic. Stable charges, structures and unlabelled values are HSE06's. A level at or just beyond an edge is of a localised state, and may lie inside the real gap, above all where HSE06's is too narrow. Another functional's values are for the same charges, from its own valence band, and may lie outside its own gap. They're left out where no such state was obtained in it, or its lowest isn't counted. A state isn't counted if a carrier has over 30% of its weight spread on the far half of the atoms, so shallow, hydrogen-like levels are missing, and such a donor or acceptor shows as charged across the gap. Nor is one in which the host breaks down at an extreme charge, by joining its anions with more holes than the parts bring or by further atoms leaving their sites, though most that have a milder charge's shape do count, as do most pairs with v_O at +2. Such states weren't searched in full. A state's energy is its cell's less the perfect cell's, with its electrons exchanged at the valence band's top and no reservoir for its atoms. Its nearest atoms are in Å from its middle. An atom's moment is the spin in its share of the cell, which can be a neighbour's dangling bond's. A small v is a vacancy.", "notes_with_values_in_HSE06_unless_they_name_another_method": [], "band_gap_eV": {"HSE06": 1.35, "r2SCAN": 1.03}, "stable_charges_in_HSE06": [2, 1, 0], "charge_transition_levels": [{"transition": "(+2/+1)", "above_valence_band_eV": {"HSE06": 0.99, "r2SCAN": 0.7, "r2SCAN_in_the_large_cell": 0.7}, "below_conduction_band_in_HSE06_eV": 0.36}, {"transition": "(+1/0)", "above_valence_band_eV": {"HSE06": 1.08, "r2SCAN": 0.84, "r2SCAN_in_the_large_cell": 0.84}, "below_conduction_band_in_HSE06_eV": 0.27}], "states": [{"method": "HSE06", "charge": 2, "stable_for_fermi_levels_eV": [0.0, 0.99], "net_spin_μB": 0, "structure": "One P lies on a 4-fold site of In, with 4 P at 2.26 Å.", "energy_eV": {"HSE06": 4846.399}, "of_which_Kumagai_Oba_correction_eV": 0.296, "nearest_atoms": ["P 0.00 0.00 0.00", "P -1.30 -1.30 1.30", "P 1.30 -1.30 -1.30", "P 1.30 1.30 1.30", "P -1.30 1.30 -1.30"]}, {"method": "HSE06, with r²SCAN's change to the finer mesh in its energy", "charge": 1, "stable_for_fermi_levels_eV": [0.99, 1.08], "net_spin_μB": 1, "structure": "One P lies on a 4-fold site of In, with 4 P at 2.28 to 2.63 Å. Its largest moments, in μB, are 0.37 on P and 0.16 on P.", "energy_eV": {"HSE06": 4847.39}, "of_which_Kumagai_Oba_correction_eV": 0.062, "nearest_atoms": ["P 0.00 0.00 0.00", "P -1.31 1.32 -1.31", "P -1.33 -1.31 1.31", "P 1.31 -1.31 -1.33", "P 1.51 1.54 1.51"], "next_state_found": {"method": "HSE06, with r²SCAN's change to the finer mesh in its energy", "higher_by_eV": {"HSE06": 0.02}, "net_spin_μB": 1, "structure": "One P lies on a 4-fold site of In, with 4 P at 2.31 to 2.38 Å. Its largest moments, in μB, are 0.17 on P, 0.17 on P, 0.15 on P and 0.10 on P."}}, {"method": "HSE06, with r²SCAN's change to the finer mesh in its energy", "charge": 0, "stable_for_fermi_levels_eV": [1.08, 1.35], "net_spin_μB": 0, "structure": "One P lies between the sites, with 3 P at 2.25 Å. A 4-fold site of In is empty, 1.32 Å from the P.", "energy_eV": {"HSE06": 4848.472}, "of_which_Kumagai_Oba_correction_eV": 0, "nearest_atoms": ["P 0.38 -0.38 0.38", "P -1.68 -1.02 1.02", "P 1.02 1.68 1.02", "P 1.02 -1.02 -1.68", "P -1.72 1.72 -1.72", "In 2.60 0.36 2.60", "In 2.60 -2.60 -0.36", "In -0.36 -2.60 2.60"], "next_state_found": {"method": "HSE06, with r²SCAN's change to the finer mesh in its energy", "higher_by_eV": {"HSE06": 0.05}, "net_spin_μB": 0, "structure": "One P lies on a 4-fold site of In, with 4 P at 2.30 to 2.87 Å."}}, {"method": "HSE06, with r²SCAN's change to the finer mesh in its energy", "charge": -1, "stable_for_fermi_levels_eV": null, "net_spin_μB": 1, "structure": "One P lies between the sites, with 3 P at 2.33 to 2.34 Å. A 4-fold site of In is empty, 1.10 Å from the P. Its largest moments, in μB, are 0.32 on P, 0.12 on P, 0.12 on P and 0.12 on P.", "energy_eV": {"HSE06": 4850.262}, "of_which_Kumagai_Oba_correction_eV": 0.114}], "search": {"charges_tried": [-2, -1, 0, 1, 2, 3, 4], "r2SCAN_relaxations_in_the_small_cell": 378, "r2SCAN_relaxations_in_the_main_cell": 35, "HSE06_relaxations": 12}, "host_crystal": {"lattice": "relaxed in r²SCAN", "primitive_cell_Å": ["2.9536 -2.9536 0.0000", "-2.9536 0.0000 -2.9536", "2.9536 2.9536 0.0000"], "atoms_Å": ["In 0.0000 0.0000 0.0000", "P 1.4768 -1.4768 -1.4768"], "static_permittivity_in_r2SCAN_xx_yy_zz": [12.7, 12.7, 12.7], "supercells": {"small": {"atoms": 64, "nearest_image_Å": 11.8}, "main": {"atoms": 216, "nearest_image_Å": 17.7, "matrix": [[-3, -6, -3], [-3, 0, 3], [-3, 0, -3]], "k_point": [0.23, -0.23, -0.25]}, "large": {"atoms": 512, "nearest_image_Å": 23.6}}}, "run_times": ["search of many r²SCAN relaxations, four at a time, in the small cell, 7 runs (64 atoms): 950 to 2,066 s each on 16 vCPUs (AMD EPYC).", "r²SCAN relaxation, in the main cell, 35 runs: 4 to 18 s each on one H100.", "r²SCAN relaxation, in the main cell: 257 s on 16 vCPUs (AMD EPYC).", "HSE06 band edges, in the primitive cell (2 atoms): 10 s on 32 vCPUs (AMD EPYC).", "r²SCAN band edges, in the primitive cell, 2 runs (2 atoms): 5 to 24 s each on 32 vCPUs (AMD EPYC).", "HSE06 relaxation, in the main cell, 13 runs: 12 to 39 s each on one H100.", "r²SCAN single point, in the main cell on 2×2×2 k-points, 21 runs: 8 to 15 s each on one H100.", "r²SCAN single point, in the main cell, 8 runs: 4 to 6 s each on one H100.", "r²SCAN relaxation, in the large cell, 5 runs: 12 to 49 s each on one H100."]}